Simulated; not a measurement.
{"series": "Loss of an alkene from NHtBu in MCl3(NHtBu), in the gas", "what_changes": "the central atom, M", "about": "These values are gathered from the members' own records, and the series may have further members that aren't given here. A pair of members is compared in the methods that have both. The methods disagree on it if two put it in opposite orders, each by more than any stated margin, and it's otherwise too close to tell if one is within that margin. Signs are counted likewise. A percentage is null where the mean size is within the margin. Agreement between methods doesn't show that they're right.", "quantities": [{"quantity": "the reaction's enthalpy at 298 K, in kJ/mol", "methods_and_checks": ["Single points, in Gaussian bases, on PBE0-D3(BJ) structures, with shared vibrational and spin–orbit terms. CCSD(T) is in a triple-zeta basis, with MP2's correction to quadruple zeta. A member may never have been made. The check that follows covers only the members that are marked as within it. On 16 measured enthalpies of reductive elimination (of H2, CH4, SiH4 or a halogen, mostly from groups 13 and 14), ωB97M-V is off by a mean of 11 kJ/mol (3.7%), and passes the marks that were set beforehand."], "members": [{"member": "TiCl3(NHtBu)", "ωB97M-V": 81.2, "PBE0-D3(BJ)": 89.8, "r²SCAN-D4": 82.1, "ωB97M(2)": 91.0, "CCSD(T)": 89.9}, {"member": "ZrCl3(NHtBu)", "ωB97M-V": 76.9, "PBE0-D3(BJ)": 84.9, "r²SCAN-D4": 77.0, "ωB97M(2)": 83.5, "CCSD(T)": 81.8}, {"member": "HfCl3(NHtBu)", "ωB97M-V": 74.6, "PBE0-D3(BJ)": 81.6, "r²SCAN-D4": 73.7, "ωB97M(2)": 82.1, "CCSD(T)": 77.7}, {"member": "SiCl3(NHtBu)", "ωB97M-V": 67.6, "PBE0-D3(BJ)": 73.5, "r²SCAN-D4": 64.6, "ωB97M(2)": 70.3, "CCSD(T)": 66.6}, {"member": "GeCl3(NHtBu)", "ωB97M-V": 69.6, "PBE0-D3(BJ)": 74.9, "r²SCAN-D4": 67.0, "ωB97M(2)": 72.7, "CCSD(T)": 69.8}, {"member": "SnCl3(NHtBu)", "ωB97M-V": 72.2, "PBE0-D3(BJ)": 77.8, "r²SCAN-D4": 70.5, "ωB97M(2)": 75.8, "CCSD(T)": 73.3}], "agreement": {"margin": 4.0, "all methods": {"on_each_member's_sign": {"agree": 6, "disagree": 0}, "on_each_pair's_order": {"agree": 11, "disagree": 0, "too_close_to_tell": 4}}, "PBE0-D3(BJ) against ωB97M-V": {"on_each_member's_sign": {"agree": 6, "disagree": 0}, "on_each_pair's_order": {"agree": 11, "disagree": 0, "too_close_to_tell": 4}, "mean_difference": 6.73, "mean_absolute_difference_as_percent_of_the_mean_size": 9.1, "mean_absolute_difference_in_changes_between_members_as_percent_of_their_mean_size": 26.9}, "r²SCAN-D4 against ωB97M-V": {"on_each_member's_sign": {"agree": 6, "disagree": 0}, "on_each_pair's_order": {"agree": 11, "disagree": 0, "too_close_to_tell": 4}, "mean_difference": -1.2, "mean_absolute_difference_as_percent_of_the_mean_size": 2.1, "mean_absolute_difference_in_changes_between_members_as_percent_of_their_mean_size": 30.8}, "ωB97M(2) against ωB97M-V": {"on_each_member's_sign": {"agree": 6, "disagree": 0}, "on_each_pair's_order": {"agree": 11, "disagree": 0, "too_close_to_tell": 4}, "mean_difference": 5.55, "mean_absolute_difference_as_percent_of_the_mean_size": 7.5, "mean_absolute_difference_in_changes_between_members_as_percent_of_their_mean_size": 56.0}, "CCSD(T) against ωB97M-V": {"on_each_member's_sign": {"agree": 6, "disagree": 0}, "on_each_pair's_order": {"agree": 11, "disagree": 0, "too_close_to_tell": 4}, "mean_difference": 2.83, "mean_absolute_difference_as_percent_of_the_mean_size": 4.3, "mean_absolute_difference_in_changes_between_members_as_percent_of_their_mean_size": 70.0}}}, {"quantity": "the saddle point's enthalpy over the separate reactants at 298 K, in kJ/mol", "methods_and_checks": ["Single points, in Gaussian bases, on PBE0-D3(BJ) structures, with shared vibrational and spin–orbit terms. CCSD(T) is in a triple-zeta basis, with MP2's correction to quadruple zeta. A member may never have been made. The check that follows covers only the members that are marked as within it. A check on 9 measured activation energies (of β-hydride elimination from alkyls of B, Al and Ga, and of the decay of SiH4, Si2H6 and GeH4) missed its marks, as only 5 gave a saddle in PBE0. With ωB97M-V added for such saddles, 9 of the same cases give one, and ωB97M-V is off by a mean of 10 kJ/mol (6.3%), and most on Si2H6, whose saddle lies under its products. Its changes between like molecules are 83% off, and too few are clear for a verdict."], "members": [{"member": "ZrCl3(NHtBu)", "ωB97M-V": 256.3, "PBE0-D3(BJ)": 253.3, "r²SCAN-D4": 236.8, "ωB97M(2)": 259.9, "CCSD(T)": 265.6}, {"member": "HfCl3(NHtBu)", "ωB97M-V": 267.0, "PBE0-D3(BJ)": 260.8, "r²SCAN-D4": 242.1, "ωB97M(2)": 269.9, "CCSD(T)": 274.3}, {"member": "SiCl3(NHtBu)", "ωB97M-V": 271.5, "PBE0-D3(BJ)": 260.7, "r²SCAN-D4": 240.8, "ωB97M(2)": 277.2, "CCSD(T)": 280.4}, {"member": "GeCl3(NHtBu)", "ωB97M-V": 266.5, "PBE0-D3(BJ)": 253.9, "r²SCAN-D4": 233.1, "ωB97M(2)": 270.7, "CCSD(T)": 273.0}, {"member": "SnCl3(NHtBu)", "ωB97M-V": 271.0, "PBE0-D3(BJ)": 256.3, "r²SCAN-D4": 235.9, "ωB97M(2)": 272.6, "CCSD(T)": 273.5}], "agreement": {"margin": 4.0, "all methods": {"on_each_member's_sign": {"agree": 5, "disagree": 0}, "on_each_pair's_order": {"agree": 2, "disagree": 0, "too_close_to_tell": 8}}, "PBE0-D3(BJ) against ωB97M-V": {"on_each_member's_sign": {"agree": 5, "disagree": 0}, "on_each_pair's_order": {"agree": 3, "disagree": 0, "too_close_to_tell": 7}, "mean_difference": -9.46, "mean_absolute_difference_as_percent_of_the_mean_size": 3.6, "mean_absolute_difference_in_changes_between_members_as_percent_of_their_mean_size": 85.4}, "r²SCAN-D4 against ωB97M-V": {"on_each_member's_sign": {"agree": 5, "disagree": 0}, "on_each_pair's_order": {"agree": 2, "disagree": 0, "too_close_to_tell": 8}, "mean_difference": -28.7, "mean_absolute_difference_as_percent_of_the_mean_size": 10.8, "mean_absolute_difference_in_changes_between_members_as_percent_of_their_mean_size": 113.8}, "ωB97M(2) against ωB97M-V": {"on_each_member's_sign": {"agree": 5, "disagree": 0}, "on_each_pair's_order": {"agree": 6, "disagree": 0, "too_close_to_tell": 4}, "mean_difference": 3.6, "mean_absolute_difference_as_percent_of_the_mean_size": 1.4, "mean_absolute_difference_in_changes_between_members_as_percent_of_their_mean_size": 27.2}, "CCSD(T) against ωB97M-V": {"on_each_member's_sign": {"agree": 5, "disagree": 0}, "on_each_pair's_order": {"agree": 6, "disagree": 0, "too_close_to_tell": 4}, "mean_difference": 6.9, "mean_absolute_difference_as_percent_of_the_mean_size": 2.6, "mean_absolute_difference_in_changes_between_members_as_percent_of_their_mean_size": 45.8}}}]}